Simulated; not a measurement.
{"formula": "Cs2GeTe4", "space_group": "Pnma", "property": "spin–orbit splittings at the band edges", "method": {"name": "r²SCAN with spin–orbit coupling", "program": "dft", "known_error": "In our tests on 11 semiconductors with no atom heavier than tellurium, r²SCAN's split-off energies were typically 5% under the measured ones (in Carrier and Wei, arXiv:cond-mat/0403409), while its gaps are usually too narrow, and its spin splittings have had only one test against measurement (Sakano et al., arXiv:1205.3005)."}, "notes": ["The bands, and so the gap, were made self-consistent with spin–orbit coupling, with no atom moved.", "The crystal has an inversion, which with time reversal keeps every level twofold, so no band's spins are split.", "Coordinates of k are in the reciprocal axes of the conventional cell.", "The remaining notes are on the crystal's structure and ground state.", "Without spin–orbit coupling, a narrow gap in r²SCAN+rVV10 of a compound of Sb, Te, Hg or Tl can be too wide as well as too narrow."], "caution": "The crystal's structure or ground state is in some doubt; see the notes after the results.", "values": {"r²SCAN_gap_without_the_coupling_eV": 0.67, "r²SCAN_gap_with_the_coupling_eV": 0.61, "valence_top_at": "Γ", "conduction_bottom_at": "near k = (0, 0, 0.12)", "valence_spin_splitting_meV": 0, "valence_spin_splitting_coefficient_α_eV_Å": 0, "conduction_spin_splitting_meV": 0, "conduction_spin_splitting_coefficient_α_eV_Å": 0}, "structure": {"cell": {"a": 12.548, "b": 11.559, "c": 7.642}, "sites": [["Cs", "8d", 0.1447, 0.0573, 0.0965], ["Ge", "4c", 0.4381, 0.25, 0.9931], ["Te", "4c", 0.2891, 0.25, 0.7582], ["Te", "4c", 0.3817, 0.25, 0.3162], ["Te", "8d", 0.0696, 0.0767, 0.5861]], "relaxed_in": "r²SCAN+rVV10", "starting_structure": "a calculated one from the Materials Project"}, "ground_state": {"method": "r²SCAN+rVV10", "program": "dft", "energy_above_hull_meV_per_atom": 0, "magnetic_order": "none"}, "notes_on_the_results": {"notes": ["Without the coupling, neither edge is a threefold level that lies clear of the other bands, so no split-off energy is given.", "The remaining notes are on the crystal's structure and ground state.", "Learned potentials relaxed some other structures of this formula and put them higher, and DFT didn't calculate them, so one may still be lower."]}, "run_times": {"this_property": ["r²SCAN single point (28 atoms, 12 k-points): 27 s on 4 vCPUs (AMD EPYC).", "r²SCAN single point (28 atoms, 54 k-points): 21 s on 16 vCPUs (AMD EPYC).", "r²SCAN single point with band energies, 4 runs (28 atoms, 24 k-points): from 11 s (bands at 10 k-points) to 45 s (bands at 57 k-points) on 16 vCPUs (AMD EPYC), summing to 92 s.", "r²SCAN+SOC single point with band energies (28 atoms, 16 k-points, with a search for the band edges over many further k-points): 62 s on 16 vCPUs (AMD EPYC).", "Together these used 48 vCPU-minutes."]}}